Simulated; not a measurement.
{"formula": "SrMg16Al12", "space_group": "R3m", "property": "relaxed structure and formation energy", "method": {"name": "r²SCAN", "program": "dft", "known_error": "On alloys and other crystals with few anions or none in our tests, it missed measured formation enthalpies by 0.05 eV per atom and volumes by 1.5% on average. Its competing phases and elements may have used any of our builds. Put on one zero, their energies agreed within 0.13 meV per atom in nine of ten, but about one magnetic run in fifty ended in another state."}, "notes": ["A learned potential took the relaxation's first steps, and DFT finished it. No distortion of lower symmetry was looked for, except any that an order of spins or orbitals brings, so the crystal may be unstable against one.", "The hull is built from a list of measured and predicted phases of these elements, in the same method. Most of those were relaxed by a learned potential and then loosely by DFT, which in a few left the potential's cell as it was.", "The states at the Fermi level are averaged over about 0.1 eV.", "A label such as Mg1 counts that element's sites, in the structure's order.", "The formation energy is relative to fcc Sr (ferromagnetic in r²SCAN, unlike the real metal; the moments lower that metal by about 8 meV per Sr atom), hcp Mg and fcc Al.", "The relaxed crystal is itself among the listed phases, one from the Materials Project."], "values": {"formation_energy_eV_per_atom": -0.033, "energy_above_hull_meV_per_atom": 24, "cohesive_energy_eV_per_atom": 2.53, "band_gap_eV": 0.0, "states_at_fermi_level_per_eV_per_atom": 0.31, "unenhanced_sommerfeld_coefficient_mJ_per_K2_per_mol_of_atoms": 0.73, "density_g_per_cm3": 2.25, "volume_Å3_per_atom": 20.35, "magnetic_order": "none", "dimensions_of_bonding": 3, "is_polar": true, "nearest_neighbours_Å": {"Al–Al": 2.65, "Mg–Al": 2.79, "Mg–Mg": 3.05, "Sr–Mg": 3.13}, "neighbours": {"Sr": "7 Mg (3 at 3.13, 1 at 3.41 and 3 at 3.55 Å) and 9 Al (6 at 3.27 and 3 at 3.33 Å)", "Mg1": "3 Mg at 3.14 Å, 12 Al (3 at 3.15, 3 at 3.19 and 6 at 3.25 Å) and 1 Sr at 3.41 Å", "Mg2": "5 Al (1 at 2.90, 2 at 3.01 and 2 at 3.15 Å), 7 Mg at 3.05 to 3.27 Å and 1 Sr at 3.55 Å", "Mg3": "7 Mg at 3.05 to 3.54 Å and 6 Al (2 at 3.06 and 4 at 3.10 Å)", "Mg4": "5 Al (1 at 2.79, 2 at 3.04 and 2 at 3.26 Å), 7 Mg at 3.09 to 3.42 Å and 1 Sr at 3.13 Å", "Mg5": "5 Al at 2.91 to 3.25 Å and 8 Mg at 3.06 to 3.54 Å", "Al1": "3 Al (1 at 2.65 and 2 at 2.79 Å), 8 Mg at 2.90 to 3.25 Å and 1 Sr at 3.33 Å [distorted icosahedron]", "Al2": "3 Al (1 at 2.65 and 2 at 2.74 Å) and 8 Mg at 2.79 to 3.20 Å", "Al3": "3 Al (1 at 2.72, 1 at 2.74 and 1 at 2.84 Å), 7 Mg at 2.91 to 3.26 Å and 1 Sr at 3.27 Å"}, "lowest_mixture_of_other_formulas": [{"formula": "Mg3Al2", "space_group": "P4_132", "share_of_atoms": 0.69, "formation_energy_eV_per_atom": -0.018, "structure_is_from": "OQMD"}, {"formula": "SrAl4", "space_group": "I4/mmm", "share_of_atoms": 0.172, "formation_energy_eV_per_atom": -0.26, "structure_is_from": "the Materials Project"}, {"formula": "Mg", "share_of_atoms": 0.138}], "energy_above_that_mixture_meV_per_atom": 24}, "structure": {"cell": {"a": 15.05, "c": 9.024}, "sites": [["Sr", "3a", 0, 0, 0.0012], ["Mg", "3a", 0, 0, 0.379], ["Mg", "9b", 0.1337, 0.8663, 0.9244], ["Mg", "9b", 0.2189, 0.7811, 0.156], ["Mg", "9b", 0.2225, 0.7775, 0.5346], ["Mg", "18c", 0.0073, 0.3071, 0.6786], ["Al", "9b", 0.0619, 0.9381, 0.6784], ["Al", "9b", 0.1207, 0.8793, 0.4387], ["Al", "18c", 0.1499, 0.4807, 0.8589]], "relaxed_in": "r²SCAN", "before_relaxation": {"source": "a calculated one from the Alexandria database", "space_group": "R3m", "cell": {"a": 15.108, "c": 9.127}, "sites": [["Sr", "3a", 0, 0, 0], ["Mg", "3a", 0, 0, 0.3771], ["Mg", "9b", 0.1337, 0.8663, 0.9244], ["Mg", "9b", 0.219, 0.781, 0.1562], ["Mg", "9b", 0.2222, 0.7778, 0.5341], ["Mg", "18c", 0.0077, 0.3067, 0.6785], ["Al", "9b", 0.0617, 0.9383, 0.6784], ["Al", "9b", 0.1202, 0.8798, 0.4388], ["Al", "18c", 0.1499, 0.4809, 0.8592]]}}, "notes_on_the_results": {"notes": ["Another structure of this formula, one from the Materials Project in space group I-43m, lies 5 meV per atom below the crystal. That structure has a formation energy of −0.038 eV per atom and 20.1 Å³ per atom, and is listed with 29 atoms in its primitive cell. On its own mesh of k-points, that structure's gap is zero in r²SCAN.", "No moments survive from a start with parallel spins."]}, "run_times": {"relaxation_and_ground_state": ["The learned potential PET-MAD, first guess at the structure, which DFT may not use (29 atoms): 12 s on 4 vCPUs (Intel Xeon).", "r²SCAN single point, 2 runs (29 atoms): 24 s (4×4×4 k-mesh, light settings) and 51 s (3×3×3 k-mesh, spin-polarised) on 4 vCPUs (AMD EPYC).", "r²SCAN single point, 2 runs (29 atoms): 15 s (4×4×4 k-mesh, spin-polarised, light settings) and 20 s (175 k-points) on 16 vCPUs (AMD EPYC).", "r²SCAN relaxation, 2 runs (29 atoms, 4 steps): 18 s (4×4×4 k-mesh) and 30 s (175 k-points) on 16 vCPUs (AMD EPYC).", "r²SCAN single point with band energies (29 atoms, 5×5×5 k-mesh, bands at 66 k-points): 35 s on 16 vCPUs (AMD EPYC).", "Together these used 37 vCPU-minutes."]}}